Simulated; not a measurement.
{"formula": "YRhSi", "space_group": "P4/nmm", "property": "Bader charges", "method": {"name": "r²SCAN, with Bader's analysis of the density", "program": "our DFT code", "known_error": "In our tests on over 100 crystals, our DFT code's and VASP's mean charges of an element differed by 0.01 e in the median, and by about 0.3 e at most, in perchlorates, where our DFT code's match a calculation with all the electrons."}, "notes": ["A Bader charge is not an oxidation state: in a salt it's usually smaller, and in an alloy it also counts how the atoms share the space.", "Our own script averages the atoms' charges, and gives any maximum of the density on a bond between two like atoms of a non-metal or metalloid to those atoms.", "Electrons between the atoms, as in an electride, count as an atom's unless the density has a maximum there."], "caution": "The crystal's structure or ground state is in some doubt; see the notes after the results.", "values": {"mean_charges_e": {"Y": 1.55, "Rh": -1.03, "Si": -0.52}, "mean_basin_volumes_Å3": {"Y": 17.1, "Rh": 18.3, "Si": 21.0}}, "structure": {"origin_choice": 2, "cell": {"a": 4.044, "c": 6.899}, "sites": [["Y", "2c", 0.25, 0.25, 0.3297], ["Rh", "2a", 0.75, 0.25, 0], ["Si", "2c", 0.25, 0.25, 0.8016]], "relaxed_in": "r²SCAN", "starting_structure": "a calculated one from the Alexandria database"}, "ground_state": {"method": "r²SCAN", "program": "our DFT code", "energy_above_hull_meV_per_atom": 43, "magnetic_order": "ferromagnetic", "kind_of_order_is_decided_in_this_method": false}, "notes_on_the_results": {"notes": ["The remaining notes are on the crystal's structure and ground state.", "The crystal lies 43 meV per atom above another structure of this formula, one from the Materials Project in space group Pnma.", "The magnetic order is undecided, since a rougher run with opposed spins, which are slight within the atomic spheres, ended near or below parallel spins and wasn't followed up. DFT often gives a metal weak moments that the real one lacks, so this one's may not be real."]}, "run_times": {"this_property": ["Our DFT code, r²SCAN single point with Bader charges (6 atoms, 720 k-points, spin-polarised): 88 s on 4 vCPUs (Intel Xeon)."]}}